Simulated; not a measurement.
{"formula": "C6H16N2O7P2Zn", "space_group": "P-1", "property": "effective masses", "method": {"name": "r²SCAN+rVV10 without spin–orbit coupling or phonons, as the bare bands' conductivity masses, averaged over each edge's carriers at 300 K", "program": "The DFT code and BoltzTraP2 26.3.1", "known_error": "We have no test on bands as narrow as its holes', whose masses depend strongly on the functional, and whose real carriers often hop as small polarons, while in our tests the electrons' masses of 12 semiconductors were 8% off HSE06's."}, "notes": ["A carrier's mass is the harmonic mean over directions.", "The distance to the next band is the least at one k-point, among the states within 0.1 eV of the edge.", "A density-of-states mass gives the effective density of states at 300 K, and can lie under the conductivity mass where a band isn't parabolic.", "Coordinates of k are in the reciprocal axes of the conventional cell.", "The remaining notes are on the crystal's structure and ground state.", "The gap in r²SCAN+rVV10 is typically 20 to 30% too narrow, by our tests."], "structure": {"cell": {"a": 8.307, "b": 8.695, "c": 8.796, "alpha": 64.4, "beta": 86.28, "gamma": 79.35}, "sites": [["N", "2i", 0.1413, 0.4713, 0.4019], ["N", "2i", 0.3514, 0.9731, 0.0943], ["H", "2i", 0.0211, 0.2842, 0.389], ["H", "2i", 0.0772, 0.2471, 0.5962], ["H", "2i", 0.0928, 0.5633, 0.2815], ["H", "2i", 0.1099, 0.93, 0.1391], ["H", "2i", 0.163, 0.9202, 0.6303], ["H", "2i", 0.1924, 0.4671, 0.6334], ["H", "2i", 0.1947, 0.9851, 0.2864], ["H", "2i", 0.2273, 0.6556, 0.4566], ["H", "2i", 0.2658, 0.947, 0.8887], ["H", "2i", 0.2958, 0.2926, 0.3339], ["H", "2i", 0.3202, 0.1518, 0.8405], ["H", "2i", 0.3239, 0.8372, 0.5895], ["H", "2i", 0.3621, 0.3084, 0.5153], ["H", "2i", 0.3897, 0.8373, 0.1702], ["H", "2i", 0.444, 0.1928, 0.0715], ["H", "2i", 0.4737, 0.0132, 0.2722], ["Zn", "2i", 0.2562, 0.5726, 0.9252], ["C", "2i", 0.026, 0.3447, 0.4742], ["C", "2i", 0.143, 0.5642, 0.5107], ["C", "2i", 0.1832, 0.0161, 0.1525], ["C", "2i", 0.3091, 0.3809, 0.3885], ["C", "2i", 0.3554, 0.012, 0.9117], ["C", "2i", 0.4765, 0.0528, 0.1363], ["P", "2i", 0.0755, 0.2399, 0.0468], ["P", "2i", 0.4467, 0.5251, 0.256], ["O", "2i", 0.0276, 0.2807, 0.8689], ["O", "2i", 0.0719, 0.7643, 0.8363], ["O", "2i", 0.1909, 0.3527, 0.0584], ["O", "2i", 0.2503, 0.9485, 0.5489], ["O", "2i", 0.3723, 0.6184, 0.0782], ["O", "2i", 0.3952, 0.6033, 0.7323], ["O", "2i", 0.4645, 0.6584, 0.3182]], "relaxed_in": "r²SCAN+rVV10", "starting_structure": "a measured one from the Crystallography Open Database"}, "values": {"electron_mass_mₑ": 1.2, "electron_masses_by_direction_mₑ": {"at 10° from [110]": 0.79, "at 10° from the normal to the ab plane": 1.1, "at 16° from [1−10]": 3.7}, "electron_density_of_states_mass_mₑ": 1.6, "effective_density_of_conduction_states_at_300_K_per_cm3": 5.1e+19, "conduction_bottom_at": "Γ", "distance_to_the_next_conduction_band_eV": 0.44, "hole_mass_mₑ": 4.5, "hole_masses_by_direction_mₑ": {"at 13° from [1−10]": 2.6, "at 15° from c": 5.7, "at 14° from [11−1]": 8.7}, "hole_density_of_states_mass_mₑ": 3.8, "effective_density_of_valence_states_at_300_K_per_cm3": 1.8e+20, "valence_top_at": "zone-boundary point k = (0.5, 0, −0.5)", "distance_to_the_next_valence_band_eV": 0.09}, "ground_state": {"method": "r²SCAN+rVV10", "program": "dft", "energy_above_hull_meV_per_atom": 131, "magnetic_order": "none"}, "run_times": {"this_property": ["r²SCAN+rVV10 single point with band energies, 5 runs (68 atoms, 3×3×3 k-mesh): from 27 s (bands at 61 k-points) to 63 s (bands at 320 k-points) on 16 vCPUs (AMD EPYC), summing to 4.4 min.", "BoltzTraP2, band interpolation and Boltzmann transport (68 atoms, 6 bands, 585 irreducible k-points): 9 s on 4 vCPUs (AMD EPYC).", "Together these used 70 vCPU-minutes."]}}